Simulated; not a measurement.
{"material": "amorphous Si₀.₈Nb₀.₂O₁.₈N₀.₂ on GaN", "family": "amorphous insulators on GaN and silicon carbide", "design": {"channel": "GaN", "host": "Si", "guest": "Nb", "share": 0.2, "nitrogen": 0.1}, "what": "one cell of amorphous Si₀.₈Nb₀.₂O₁.₈N₀.₂", "formula": "Nb8N8O72Si32", "method": "Quenched from the melt with the learned potential PET-MAD, which also gave the vibrations, and relaxed with its cell in r²SCAN (our DFT code). The gap with vibrations is from one snapshot, so its difference from the gap at rest is noisy. A gap is at Γ. It passes over one filled level for every 20 anions, and up to as many empty ones that are spread over fewer than ten atoms. The optical permittivity is from r²SCAN in VASP.", "check_against_measurements": {"summary": "Barriers for holes were compared with 18 photoemission values from three groups, mostly of simple oxides on GaN. A change of insulator within one group's values was 0.63 eV off, against 1.03 eV for predicting no change, but among the metal oxides alone it was hardly better than predicting no change. Barriers for electrons failed the same check (1.6 eV off, no better than no change), and oxynitrides, the interface's own dipole and the other properties are unchecked.", "properties": {"barrier for holes": {"bar": "missed, with an error in a change of 0.63 eV, where 0.5 was allowed and predicting no change gives 1.03", "least_change_taken_as_resolved": "0.65 eV"}}, "failed": {"barrier for electrons": "an error in a change of 1.63 eV, against a bar of 0.50 and 1.60 for predicting no change"}}, "known_limit": "Against 12 measured cases on GaN and SiC, ten of this method's conduction edges were within about 0.8 eV, as often high as low. MgO's was about 3 eV too low, and that of an oxide of Al and Ti 1.5 eV too high. So a change in the barrier for electrons between insulators was no better than predicting none.", "caveats": ["By our own rule, a cell is partly crystallised if its cations' strongest Bragg peak is over half a perfect crystal's. Glassy ones have 0.15 to 0.4 of it, and some lie between.", "The hybrid's gaps of these glasses can miss those of real films by about 2 eV either way. Silica's is 9.9 eV against a measured 8.9 (Afanas'ev and Stesmans, 2000), and MgO's barriers on GaN are 2.3 eV for holes and 0.1 for electrons, against a measured 1.2 and 2.8 (Supardan and colleagues, 2019)."], "quench_ps": 13.8, "partly_crystallised": false, "density_g_cm3": 2.695, "optical_permittivity_zz": 2.631, "gap_ev": {"r2scan": 3.677, "hse06": 4.713, "dielectric_dependent_pbe0": 6.638, "dielectric_dependent_pbe0_with_vibrations": 6.69}, "cations": {"Nb": {"anions_around": 5.125, "median_bond_angstrom": 1.946}, "Si": {"anions_around": 4.0, "median_bond_angstrom": 1.628}}, "largest_force_left_ev_angstrom": 0.053, "structure_from_learned_potential": {"lattice_angstrom": [[12.146, 0.0, 0.0], [0.0, 12.146, 0.0], [0.0, 0.0, 12.146]], "sites_fractional": [["O", 0.8113, 0.9404, 0.0612], ["Si", 0.0641, 0.2795, 0.8584], ["Si", 0.0469, 0.7583, 0.1325], ["Nb", 0.3008, 0.1426, 0.5219], ["O", 0.2859, 0.5326, 0.7893], ["O", 0.1787, 0.3379, 0.8166], ["O", 0.1933, 0.0631, 0.1226], ["O", 0.914, 0.5563, 0.9175], ["O", 0.9874, 0.9265, 0.4581], ["Si", 0.8271, 0.8542, 0.1608], ["O", 0.7747, 0.7374, 0.5812], ["Si", 0.9247, 0.2169, 0.3085], ["O", 0.1207, 0.6205, 0.667], ["N", 0.6055, 0.1217, 0.2223], ["Si", 0.887, 0.5628, 0.7877], ["Si", 0.877, 0.9705, 0.387], ["O", 0.4896, 0.8042, 0.2456], ["Si", 0.32, 0.5095, 0.9216], ["O", 0.1227, 0.7154, 0.0303], ["Si", 0.6733, 0.2421, 0.233], ["O", 0.5776, 0.9315, 0.0854], ["O", 0.9881, 0.3514, 0.9404], ["O", 0.3769, 0.5677, 0.4159], ["O", 0.3207, 0.8626, 0.0098], ["O", 0.0613, 0.6791, 0.2392], ["O", 0.8972, 0.6919, 0.7527], ["Si", 0.8742, 0.022, 0.9779], ["O", 0.3966, 0.367, 0.3163], ["Si", 0.501, 0.3998, 0.8255], ["N", 0.6177, 0.3096, 0.3433], ["O", 0.6096, 0.5118, 0.0226], ["O", 0.5933, 0.8141, 0.4986], ["Si", 0.3049, 0.668, 0.4716], ["O", 0.1344, 0.0201, 0.3182], ["O", 0.4053, 0.0531, 0.5928], ["O", 0.7589, 0.2422, 0.754], ["O", 0.3542, 0.7819, 0.421], ["O", 0.8808, 0.0835, 0.6801], ["Si", 0.6588, 0.7007, 0.5234], ["Si", 0.5481, 0.06, 0.1055], ["O", 0.9953, 0.4823, 0.5213], ["O", 0.0223, 0.4839, 0.099], ["O", 0.5382, 0.9826, 0.3776], ["Si", 0.6935, 0.4414, 0.1025], ["Si", 0.1846, 0.9618, 0.2114], ["O", 0.2471, 0.7379, 0.8111], ["Nb", 0.0922, 0.1718, 0.0843], ["Nb", 0.6742, 0.4813, 0.3788], ["Si", 0.1767, 0.6323, 0.2821], ["O", 0.2133, 0.4907, 0.9984], ["O", 0.7995, 0.8919, 0.7294], ["O", 0.0184, 0.2124, 0.2147], ["O", 0.296, 0.9057, 0.2533], ["Nb", 0.6505, 0.1698, 0.8551], ["O", 0.2536, 0.1836, 0.6743], ["O", 0.1101, 0.1766, 0.9277], ["Si", 0.9338, 0.4565, 0.0027], ["Nb", 0.3593, 0.5083, 0.2727], ["O", 0.5512, 0.5196, 0.7945], ["O", 0.8872, 0.288, 0.5798], ["O", 0.9775, 0.4824, 0.7304], ["O", 0.7086, 0.804, 0.1957], ["Nb", 0.272, 0.3331, 0.6925], ["Si", 0.5085, 0.597, 0.0535], ["O", 0.5449, 0.4476, 0.485], ["Si", 0.531, 0.0998, 0.6196], ["Si", 0.0649, 0.5043, 0.6315], ["N", 0.9351, 0.1017, 0.3877], ["O", 0.9446, 0.9651, 0.8744], ["O", 0.6036, 0.6168, 0.613], ["O", 0.593, 0.3165, 0.8686], ["O", 0.6837, 0.7123, 0.7807], ["O", 0.8799, 0.9146, 0.2665], ["O", 0.3142, 0.6654, 0.6054], ["O", 0.9509, 0.1018, 0.0495], ["Si", 0.8751, 0.2189, 0.6922], ["Si", 0.9094, 0.3838, 0.4882], ["N", 0.3889, 0.6199, 0.9765], ["O", 0.9154, 0.7643, 0.1145], ["O", 0.5628, 0.7166, 0.0647], ["O", 0.4691, 0.5401, 0.17], ["O", 0.3264, 0.2931, 0.5212], ["Si", 0.1501, 0.4441, 0.1101], ["O", 0.1705, 0.422, 0.6161], ["Si", 0.4888, 0.0785, 0.2972], ["Nb", 0.2694, 0.7382, 0.9714], ["O", 0.8142, 0.4274, 0.049], ["Si", 0.058, 0.0383, 0.4239], ["N", 0.7906, 0.4443, 0.4552], ["Si", 0.5827, 0.8155, 0.1503], ["O", 0.4072, 0.4096, 0.9217], ["O", 0.8048, 0.227, 0.2522], ["O", 0.7643, 0.5202, 0.7501], ["O", 0.6516, 0.3154, 0.1222], ["Si", 0.6268, 0.9381, 0.4674], ["O", 0.0955, 0.8789, 0.1601], ["O", 0.4298, 0.0525, 0.177], ["Si", 0.6484, 0.5891, 0.736], ["O", 0.7547, 0.9521, 0.4328], ["O", 0.5538, 0.1105, 0.7516], ["O", 0.1816, 0.6442, 0.4186], ["O", 0.4028, 0.1446, 0.3806], ["Si", 0.3616, 0.7938, 0.2848], ["O", 0.6629, 0.6374, 0.408], ["O", 0.706, 0.4965, 0.2232], ["Nb", 0.497, 0.3159, 0.4373], ["O", 0.5737, 0.1237, 0.9907], ["O", 0.1667, 0.312, 0.1001], ["Si", 0.7905, 0.762, 0.7122], ["O", 0.153, 0.0921, 0.5046], ["O", 0.9592, 0.3231, 0.381], ["O", 0.4247, 0.3543, 0.7226], ["Si", 0.2427, 0.643, 0.7174], ["O", 0.6176, 0.0105, 0.5786], ["O", 0.5413, 0.2152, 0.5566], ["Si", 0.8518, 0.0013, 0.7817], ["N", 0.775, 0.0692, 0.8848], ["O", 0.989, 0.2454, 0.7567], ["N", 0.2962, 0.6842, 0.2295], ["N", 0.2018, 0.4958, 0.2324]]}, "structure_after_r2scan": {"lattice_angstrom": [[11.934, -0.094, -0.051], [-0.094, 12.52, 0.301], [-0.051, 0.301, 11.993]], "sites_fractional": [["O", 0.8226, 0.9567, 0.0838], ["Si", 0.0672, 0.2793, 0.8601], ["Si", 0.0437, 0.7606, 0.1286], ["Nb", 0.2932, 0.1492, 0.5235], ["O", 0.2892, 0.5342, 0.7895], ["O", 0.1746, 0.3436, 0.8046], ["O", 0.1864, 0.0669, 0.1382], ["O", 0.9308, 0.5484, 0.9079], ["O", 0.9731, 0.9334, 0.4823], ["Si", 0.8297, 0.8555, 0.1716], ["O", 0.7735, 0.7498, 0.5797], ["Si", 0.919, 0.2133, 0.3051], ["O", 0.1226, 0.6181, 0.6561], ["N", 0.5964, 0.131, 0.2259], ["Si", 0.8959, 0.5604, 0.7778], ["Si", 0.8675, 0.9666, 0.3952], ["O", 0.4889, 0.8045, 0.2443], ["Si", 0.3262, 0.5102, 0.9225], ["O", 0.117, 0.7184, 0.0266], ["Si", 0.6664, 0.2489, 0.2313], ["O", 0.5771, 0.9413, 0.0916], ["O", 0.9932, 0.3464, 0.9446], ["O", 0.3923, 0.5753, 0.4182], ["O", 0.3251, 0.8512, 0.9981], ["O", 0.06, 0.6798, 0.2378], ["O", 0.9044, 0.688, 0.7442], ["Si", 0.8763, 0.0316, 0.9848], ["O", 0.3991, 0.379, 0.3199], ["Si", 0.5036, 0.3977, 0.8291], ["N", 0.6189, 0.3139, 0.3427], ["O", 0.6154, 0.5269, 0.0229], ["O", 0.5874, 0.8082, 0.4871], ["Si", 0.3101, 0.6651, 0.4698], ["O", 0.1275, 0.9865, 0.3325], ["O", 0.3916, 0.0548, 0.5983], ["O", 0.7543, 0.2355, 0.7475], ["O", 0.3496, 0.7807, 0.4164], ["O", 0.8769, 0.0796, 0.6838], ["Si", 0.6609, 0.7027, 0.5183], ["Si", 0.5437, 0.0643, 0.1105], ["O", 0.0042, 0.4724, 0.5071], ["O", 0.0233, 0.4748, 0.1012], ["O", 0.5199, 0.9845, 0.3806], ["Si", 0.6956, 0.4471, 0.1011], ["Si", 0.1759, 0.9556, 0.2147], ["O", 0.2439, 0.7315, 0.8055], ["Nb", 0.0978, 0.1804, 0.0887], ["Nb", 0.6787, 0.484, 0.3797], ["Si", 0.1758, 0.6279, 0.2786], ["O", 0.2155, 0.4923, 0.9986], ["O", 0.8068, 0.8849, 0.7419], ["O", 0.019, 0.2143, 0.2163], ["O", 0.2927, 0.9, 0.2411], ["Nb", 0.6467, 0.1677, 0.8534], ["O", 0.242, 0.1887, 0.6717], ["O", 0.1291, 0.1861, 0.9327], ["Si", 0.9387, 0.4502, 0.9994], ["Nb", 0.3663, 0.5183, 0.2765], ["O", 0.5547, 0.5152, 0.7951], ["O", 0.8974, 0.2817, 0.5812], ["O", 0.9798, 0.4806, 0.7163], ["O", 0.7068, 0.8067, 0.1982], ["Nb", 0.2741, 0.3338, 0.6846], ["Si", 0.5149, 0.609, 0.0537], ["O", 0.552, 0.4424, 0.4897], ["Si", 0.524, 0.0903, 0.6207], ["Si", 0.0716, 0.5041, 0.6178], ["N", 0.9286, 0.0933, 0.377], ["O", 0.9458, 0.9707, 0.8868], ["O", 0.6051, 0.6189, 0.6112], ["O", 0.5957, 0.3128, 0.8681], ["O", 0.689, 0.7043, 0.7818], ["O", 0.8812, 0.8932, 0.2886], ["O", 0.3218, 0.664, 0.6045], ["O", 0.9517, 0.1209, 0.0418], ["Si", 0.8747, 0.2106, 0.6939], ["Si", 0.9132, 0.3764, 0.4845], ["N", 0.3933, 0.6188, 0.975], ["O", 0.9093, 0.7692, 0.1145], ["O", 0.5631, 0.7295, 0.0592], ["O", 0.4829, 0.5559, 0.1786], ["O", 0.3304, 0.2957, 0.52], ["Si", 0.1549, 0.4429, 0.1145], ["O", 0.1842, 0.4326, 0.6042], ["Si", 0.4771, 0.0842, 0.2992], ["Nb", 0.2679, 0.7316, 0.9671], ["O", 0.8132, 0.4275, 0.0401], ["Si", 0.0503, 0.0331, 0.4269], ["N", 0.793, 0.4394, 0.4593], ["Si", 0.5815, 0.8216, 0.1479], ["O", 0.4102, 0.4104, 0.9263], ["O", 0.8003, 0.2303, 0.243], ["O", 0.7689, 0.5201, 0.7464], ["O", 0.642, 0.3272, 0.1206], ["Si", 0.6112, 0.9344, 0.4682], ["O", 0.0896, 0.8802, 0.1505], ["O", 0.4217, 0.0553, 0.1773], ["Si", 0.652, 0.5871, 0.7353], ["O", 0.739, 0.961, 0.4312], ["O", 0.5489, 0.1052, 0.753], ["O", 0.1861, 0.6327, 0.4174], ["O", 0.3939, 0.1509, 0.3796], ["Si", 0.3586, 0.793, 0.2792], ["O", 0.6758, 0.6363, 0.4087], ["O", 0.7176, 0.495, 0.2224], ["Nb", 0.5004, 0.3169, 0.4401], ["O", 0.5691, 0.1277, 0.9928], ["O", 0.1767, 0.3154, 0.1093], ["Si", 0.7954, 0.7613, 0.7132], ["O", 0.1439, 0.1026, 0.4941], ["O", 0.9533, 0.3139, 0.3783], ["O", 0.4263, 0.3538, 0.7254], ["Si", 0.2443, 0.6402, 0.7143], ["O", 0.599, 0.9928, 0.5854], ["O", 0.5431, 0.2021, 0.552], ["Si", 0.8497, 0.9967, 0.7897], ["N", 0.7699, 0.0645, 0.8879], ["O", 0.9831, 0.2342, 0.7704], ["N", 0.2965, 0.6838, 0.2263], ["N", 0.2041, 0.4992, 0.233]]}, "run_times": ["r²SCAN and HSE06 on the channel's crystal in our DFT code (4 atoms): 11 s on 16 vCPUs (Intel Xeon).", "melt, quench and vibrations of the glass with PET-MAD, 6 runs (120 atoms): 1,281 to 1,448 s each on 4 vCPUs (Intel Xeon).", "r²SCAN relaxation of the glass in our DFT code, 6 runs (120 atoms): 197 to 695 s each on 16 vCPUs (AMD EPYC, Intel Xeon).", "levels of the glass in our DFT code, once with HSE06 and twice with dielectric-dependent PBE0, 6 runs (120 atoms): 261 to 996 s each on 16 vCPUs (AMD EPYC, Intel Xeon).", "melt and quench of the insulator on the channel with PET-MAD, 10 runs (296 atoms): 932 to 1,786 s each on 16 vCPUs (AMD EPYC, Intel Xeon).", "r²SCAN relaxation of the stack in our DFT code, 10 runs (386 atoms): 459 to 1,444 s each on 16 vCPUs (AMD EPYC, Intel Xeon)."]}